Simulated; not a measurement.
{"formula": "Ca5Bi3F", "space_group": "I4/mcm", "property": "lattice thermal conductivity", "of": {"temperature_K": 600}, "method": {"name": "the phonons' Boltzmann equation with three-phonon, four-phonon and isotope scattering, and wave-like tunnelling between branches, on forces from r²SCAN+rVV10", "program": "The DFT code, phono3py 4.13 and FourPhonon 1.3, with our own scripts for the force constants", "known_error": "In our test of r²SCAN near 300 K on 7 crystals with such strongly damped phonons, it was typically a factor of 1.4 from the measured value, and mostly too low."}, "notes": ["The crystal is taken as perfectly ordered, and any mixing of its elements on one kind of site, as in a solid solution, would usually lower the conductivity, and greatly if their masses differ widely.", "The conductivity is a mean over directions, for the perfect lattice as it is at 0 K, whether or not that survives to this temperature.", "The force constants were fitted to the forces in 66 randomly displaced supercells, with Born charges found by perturbation theory with r²SCAN.", "The strongest bonds set the cubic forces' share, which says little of a loosely held atom.", "The carriers' medians are weighted by the heat that each mode carries, and that of the free path needn't be the product of the other two. These medians follow whichever modes still carry the heat, so more scattering can raise them.", "Branches are counted from the lowest at each wavevector.", "The phonons' mesh has 490 wavevectors, and a listed mode's share of the heat is that of all its equivalent wavevectors together. The modes nearest Γ also stand for the longer waves that the mesh misses, so their shares, and those of the lowest frequencies, depend on the mesh. The four-phonon rates are sampled at random, so the lifetime and share of a mode that is scattered mostly that way can be far off.", "Tunnelling between branches is in the conductivity, and is left out of the shares of the heat and of the medians.", "An element's sites are numbered in the order in which the structure lists them.", "Wavevectors q are in the reciprocal axes of the conventional cell.", "The vibrations are calculated without spin–orbit coupling, which can shift them with such heavy atoms.", "The remaining notes are on the crystal's structure and ground state.", "Without spin–orbit coupling, the gap in r²SCAN+rVV10 of a compound of Pb, Bi or Po can be far wider than the real one, as it is in PbTe and Bi₂Te₃.", "With spin–orbit coupling a gap in r²SCAN+rVV10 is usually too narrow, so it needn't be nearer the real one than the gap without."], "caution": "Some of these results are doubtful; see the notes after them.", "structure": {"cell": {"a": 8.601, "c": 13.937}, "sites": [["Ca", "4c", 0, 0, 0], ["Ca", "16l", 0.1466, 0.6466, 0.1421], ["Bi", "4a", 0, 0, 0.25], ["Bi", "8h", 0.3429, 0.8429, 0], ["F", "4b", 0, 0.5, 0.25]], "relaxed_in": "r²SCAN+rVV10", "starting_structure": "a guess, made by putting other elements into another crystal's structure, and relaxing or resizing it with learned potentials"}, "values": {"conductivity_W_per_m_K": 0.59, "conductivity_by_axis_W_per_m_K": {"a": 0.57, "b": 0.57, "c": 0.62}, "isotopically_pure_conductivity_W_per_m_K": 0.59, "conductivity_in_100_nm_grains_W_per_m_K": 0.53, "conductivity_by_axis_within_one_100_nm_grain_W_per_m_K": {"a": 0.51, "b": 0.51, "c": 0.55}, "frequency_below_which_heat_is_carried_in_100_nm_grains_cm-1": {"50%": 35, "90%": 157}, "percent_of_heat_by_the_lowest_three_branches_in_100_nm_grains": 59, "lattice_thermal_diffusivity_mm2_per_s": 0.41, "isochoric_heat_capacity_MJ_per_m3_K": 1.43, "heat_carriers": {"median_free_path_nm": 8.5, "median_speed_km_per_s": 1.8, "median_lifetime_ps": 4.1, "percent_of_heat_capacity_that_carries_half_the_heat": 0.78}, "frequency_below_which_heat_is_carried_cm-1": {"50%": 32, "90%": 143}, "percent_of_heat_by_frequency_cm-1": {"0 to 20": 29, "20 to 40": 33, "40 to 60": 10, "60 to 80": 8, "80 to 100": 3, "100 to 120": 3, "120 to 140": 4, "140 to 160": 2, "160 to 180": 3, "180 to 200": 2, "over 200": 3}, "percent_of_heat_by_branch": {"1": 21, "2": 22, "3": 21, "4": 2, "5": 2, "6": 1, "7 to 54": 31}, "modes_that_carry_the_most_heat": [{"branch": 3, "at": "q = (1/7, 0, 0)", "equivalent_wavevectors": 4, "frequency_cm-1": 20, "speed_km_per_s": 3.4, "lifetime_ps": 13, "percent_of_heat": 4.8}, {"branch": 3, "at": "q = (0, 0, 1/5)", "equivalent_wavevectors": 2, "frequency_cm-1": 17, "speed_km_per_s": 3.4, "lifetime_ps": 29, "percent_of_heat": 4.4}, {"branch": 2, "at": "q = (1/7, 0, 0)", "equivalent_wavevectors": 4, "frequency_cm-1": 14, "speed_km_per_s": 2.5, "lifetime_ps": 22, "percent_of_heat": 4.4}, {"branch": 2, "at": "q = (1/7, 0, 1/5)", "equivalent_wavevectors": 8, "frequency_cm-1": 18, "speed_km_per_s": 2.3, "lifetime_ps": 11, "percent_of_heat": 3.1}, {"branch": 1, "at": "q = (1/7, 0, 1/5)", "equivalent_wavevectors": 8, "frequency_cm-1": 14, "speed_km_per_s": 1.8, "lifetime_ps": 18, "percent_of_heat": 3.1}, {"branch": 3, "at": "q = (1/7, 0, 1/5)", "equivalent_wavevectors": 8, "frequency_cm-1": 26, "speed_km_per_s": 3.3, "lifetime_ps": 5.3, "percent_of_heat": 2.9}, {"branch": 3, "at": "q = (1/7, 1/7, 0)", "equivalent_wavevectors": 4, "frequency_cm-1": 29, "speed_km_per_s": 3.3, "lifetime_ps": 8.8, "percent_of_heat": 2.6}, {"branch": 1, "at": "q = (1/7, 1/7, 1/5)", "equivalent_wavevectors": 8, "frequency_cm-1": 19, "speed_km_per_s": 1.9, "lifetime_ps": 11, "percent_of_heat": 1.9}], "heat_capacity_weighted_anharmonic_linewidth_percent_of_frequency": 8.0, "that_linewidth_without_four_phonon_scattering_percent": 5.1, "cubic_forces_at_classical_thermal_displacements_percent_of_harmonic": 26, "four_phonon_percent_of_heat_carrying_phonons_scattering": 19, "tunnelling_percent_of_conductivity": 31}, "ground_state": {"method": "r²SCAN+rVV10", "program": "dft", "energy_above_hull_meV_per_atom": 0, "magnetic_order": "none"}, "notes_on_the_results": {"notes": ["The conductivity would be 18% higher without four-phonon scattering, and unchanged in the relaxation-time approximation.", "Our own correction for the longest sound waves, which phono3py's mesh samples poorly, gives 9% of the conductivity.", "The grains' walls are taken to scatter every phonon. The conductivity in grains includes 0.18 W/(m K) of tunnelling, which was calculated again with the walls' scattering added to the modes' widths. The values by axis within one grain include tunnelling.", "Tunnelling isn't calculated again for the mean values without four-phonon scattering and with one isotope of each element, but is held at 0.18 W/(m K).", "By the fitted force constants, the lowest optical mode at Γ is 38 cm⁻¹, with 84% of its kinetic energy on Bi (58% on Bi2 and 27% on Bi1) and 14% on Ca (14% on Ca2); and the lowest mode of the waves that double the cell, at q = (1/2, 0, 1/2), is 35 cm⁻¹, with 79% of its kinetic energy on Bi (43% on Bi2 and 36% on Bi1) and 19% on Ca (15% on Ca2). Under 40 cm⁻¹ the fit can be off by tens of cm⁻¹, and can hide a weak instability. A mode can be low because its atoms are heavy, so these shares needn't show which atom is held most loosely.", "At 600 K its phonons are strongly damped. Heat then also shifts their frequencies, which is left out, and can change the value by a third or more.", "A separate calculation of its harmonic spectrum, by frozen waves, found no imaginary mode at its own wavevectors."]}, "run_times": {"this_property": ["Drawing of randomly displaced supercells: 2 s on 4 vCPUs (AMD EPYC).", "r²SCAN+rVV10 single point, 70 runs: from 25 s (54 atoms, 12 k-points) to 3.0 min (90 atoms, 24 k-points) on 16 vCPUs (AMD EPYC), summing to 80 min.", "r²SCAN DFPT permittivity and Born charges with their ground state (18 atoms, 75 k-points, further k-points of its own for the field's response): 96 s on 16 vCPUs (AMD EPYC).", "phono3py and FourPhonon, phonon Boltzmann transport with three-phonon scattering and randomly sampled four-phonon processes, after a fit of force constants to given forces (18 atoms, 490 three-phonon q-points): 3.6 min on 16 vCPUs (AMD EPYC).", "Together these used 23 vCPU-hours."]}}